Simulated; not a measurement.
{"formula": "SrWO4", "space_group": "I4_1/a", "property": "an insulator's quasiparticle gap, as photoemission measures it", "method": {"name": "G₀W₀, starting from the crystal as relaxed in r²SCAN", "program": "dft", "settings": {"start": "HSE06"}, "as_run": ["G₀W₀ from HSE06, by the DFT code, on the structure that r²SCAN relaxed in the DFT code, with the screening's full dependence on frequency and without spin–orbit coupling or phonons."], "by_quantity": ["band gap, least direct gap: G₀W₀ from HSE06"], "in_general": "One step of many-body perturbation theory corrects a starting functional's band edges for screened exchange and correlation. Excitons, phonons and spin–orbit coupling, which usually lower absorption edges, are left out. Started from r²SCAN it averaged 0.1 eV above 24 simple solids' measured gaps, and started from HSE06 0.3, scattering by 0.2. From r²SCAN, shallow filled d levels left gaps too narrow, by 1.4 eV in CuCl and 0.5 in ZnO, probably partly because our basis is incomplete. The DFT code calculates the quasiparticle levels. Our own scripts extrapolate them in plane waves and k-points, interpolate the corrections onto the crystal's denser bands, and for heavy atoms may estimate spin–orbit coupling from its effect in r²SCAN."}, "notes": ["G₀W₀ from HSE06, by the DFT code, on the structure that r²SCAN relaxed in the DFT code, with the screening's full dependence on frequency and without spin–orbit coupling or phonons."], "caution": "Some of these results are doubtful; see the notes after them.", "values": {"band_gap_by_G₀W₀_from_HSE06_in_eV": 7.4, "least_direct_gap_by_G₀W₀_from_HSE06_in_eV": 7.4, "excess_of_the_least_direct_gap_over_the_band_gap_by_G₀W₀_from_HSE06_in_eV": 0}, "structure": {"origin_choice": 2, "cell": {"a": 5.431, "c": 11.93}, "sites": [["Sr", "4a", 0, 0.25, 0.125], ["W", "4b", 0, 0.25, 0.625], ["O", "16f", 0.1411, 0.015, 0.7076]], "relaxed_in": "r²SCAN", "starting_structure": "a calculated one from the Materials Project"}, "notes_on_the_results": {"notes": ["Band gap by G₀W₀: 7.40 eV, direct, at Γ. Other k-points, in another valley or along a flat band, lie so near an edge in energy that whether the gap is direct is too close to tell. Taken at face value, the valence band is 0.03 eV lower at a point near k = (0, 0, 0.5) than at Γ, and the conduction band is 0.03 eV higher at a point near k = (0, 0, 0.5) than at Γ. Here k is in the reciprocal axes of the conventional cell.", "In HSE06, G₀W₀'s two edge states lie 6.07 eV apart. With bare exact exchange in place of HSE06's exchange and correlation they would lie 15.1 eV apart, so screening takes back 7.7 eV. The quasiparticles' weights Z are 0.79 at the top and 0.83 at the bottom.", "Convergence: 32 k-points, with the screening and the empty bands cut off at 100 eV, give an unconverged 7.27 eV. Extrapolating the mesh, from 16 and 32 points, changes that by 0.00 eV. Extrapolating the basis, by runs with harder PAW files and cutoffs of up to 260 eV on a coarser mesh, from r²SCAN, and by a remainder that is fitted to higher cutoffs in small cells, changes it by +0.14 eV. The numerical error is about ±0.07 eV, mostly from the basis.", "Spin–orbit coupling narrows r²SCAN's gap by 0.05 eV."], "on_the_method": {"caveats": ["The numerical error is about ±0.07 eV, mostly from the basis."], "uncertainty_of_the_calculation": {"band gap": "0.07 eV"}}}, "run_times": {"this_calculation": ["G₀W₀@HSE06 quasiparticle energies with their ground state (12 atoms, 16 k-points, 448 bands, 100 eV screening cutoff): 79 s on 4 vCPUs (Intel Xeon).", "G₀W₀@HSE06 quasiparticle energies with their ground state (12 atoms, 32 k-points, 448 bands, 100 eV screening cutoff): 19 s on 16 vCPUs (AMD EPYC).", "G₀W₀@r²SCAN quasiparticle energies with their ground state, 3 runs (12 atoms, 4 k-points): from 15 s (448 bands, 100 eV screening cutoff) to 55 s (909 bands, 165 eV screening cutoff) on 4 vCPUs (Intel Xeon), summing to 99 s.", "G₀W₀@r²SCAN quasiparticle energies with their ground state (12 atoms, 4 k-points, 1,737 bands, 260 eV screening cutoff): 23 s on 16 vCPUs (Intel Xeon).", "r²SCAN single point with band energies (12 atoms, 75 k-points, bands at 5 k-points): 11 s on 4 vCPUs (Intel Xeon).", "r²SCAN+SOC single point with band energies (12 atoms, 75 k-points, with a search for the band edges over many further k-points): 35 s on 16 vCPUs (Intel Xeon).", "Together these used 33 vCPU-minutes."]}}